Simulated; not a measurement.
{"formula": "MgCd4Se5", "space_group": "I-4", "property": "point defect", "of": {"defect": "Li on Mg's site"}, "method": {"name": "HSE06 supercell at one k-point, with the atoms held where r²SCAN+rVV10 left them after a search in PBEsol, and corrected for its size", "program": "VASP 6.6.1, with our DFT code for the band gap and the permittivities, and pydefect 0.10.1 for the correction", "known_error": "Only two deep acceptors' levels were checked, which were 0.06 and 0.13 eV deeper than measured; it binds localised holes less deeply than our study in r²SCAN, by up to 2 eV in the widest gaps."}, "notes": ["Charges from +1 to −1 were calculated, in a supercell of 50 atoms whose images lie 9.6 Å apart. There, at one mean-value k-point, away from Γ, VASP relaxed ten defect structures with PBEsol, and then, with r²SCAN+rVV10, the best at each charge that the defect held. A relaxation stops, often at its first step in the second functional, once it is predicted to gain under 4 meV more in the first or 8 meV in the second, and that gain is counted. One that runs out of steps may have up to 50 meV left. The size correction (after Kumagai and Oba) uses a static permittivity of 9.0.", "This Li has no valence electron left to give once the defect's charge is −1, so at +1 the further holes are on the host's atoms. Only the nearest neighbours are listed, so longer bonds may be left out.", "The remaining notes are on the crystal's structure and ground state.", "The gap in r²SCAN+rVV10 is typically 20 to 30% too narrow, by our tests."], "caution": "Some of these results are doubtful; see the notes after them.", "values": {"host_band_gap_eV": 1.94, "stable_charges": [1, -1], "further_charges_may_be_stable": true, "transition_levels": [{"charges": "+1/-1", "above_valence_band_eV": 0.32, "below_conduction_band_eV": 1.62}]}, "structure": {"cell": {"a": 9.589, "c": 6.065}, "sites": [["Mg", "2a", 0, 0, 0], ["Cd", "8g", 0.1003, 0.2984, 0.5008], ["Se", "2c", 0, 0.5, 0.25], ["Se", "8g", 0.0973, 0.8044, 0.757]], "relaxed_in": "r²SCAN+rVV10", "starting_structure": "a calculated one, made by putting other elements into a structure from the Materials Project or the Crystallography Open Database and relaxing it with the learned potential PET-OMat"}, "ground_state": {"method": "r²SCAN+rVV10", "program": "our DFT code", "energy_above_hull_meV_per_atom": 6, "magnetic_order": "none"}, "notes_on_the_results": {"notes": ["VASP then ran HSE06 on four of the defect's structures and on the perfect cell, with the atoms held. Those are the states that were stable in r²SCAN or might become so, and the hybrid hasn't tested any other charge. The valence-band top is the perfect cell's highest level, moved by r²SCAN's step from its k-point to the true top, and the gap of 1.9 eV is HSE06's by our DFT code.", "As the Fermi level rises through the gap, the defect's charge goes from +1 to −1. (+1/−1) lies 0.32 eV above the valence-band top and 1.62 eV below the conduction-band bottom. It takes more than one electron at once (negative U), and there the charge 0 lies 0.20 eV higher by a hydrogen-like estimate.", "Counting from the valence-band top, the study from r²SCAN+rVV10's energies, in the same gap, has (+1/0) unsettled at 0.02 eV; (0/−1) at 0.29 eV. That study's energy at a charge of 0 isn't plain r²SCAN's, whose self-interaction tends to spread a carrier. The trapped hole's energy is taken from its orbital, as calculated in the same structure without that carrier.", "At a charge of −1, it has 4 Se at 2.50 Å, where Mg had 4 Se at 2.56 Å. At a charge of +1, it has 4 Se at 2.39 to 2.55 Å, where Mg had 4 Se at 2.56 Å, and lies 0.5 Å off the site, and 2 Se atoms have moved 0.9 Å off their sites, and two Se have formed a bond of 2.43 Å.", "A charge of 0 came out stable in r²SCAN, and here its energy is only an estimate, so the level that skips it may be false."]}, "run_times": {"this_property": ["Our DFT code, r²SCAN single point, 2 runs (10 atoms): 7 s (32 k-points) and 14 s (160 k-points) on 4 vCPUs (AMD EPYC).", "Our DFT code, r²SCAN single point with band energies, 2 runs (10 atoms, 32 k-points): 7 s (bands at 3 k-points) and 23 s (bands at 45 k-points) on 4 vCPUs (AMD EPYC).", "Our DFT code, HSE06 single point (10 atoms, 45 k-points): 44 s on 16 vCPUs (Intel Xeon).", "Our DFT code, r²SCAN single point with band energies (10 atoms, 81 k-points, bands at 4 k-points): 11 s on 4 vCPUs (AMD EPYC).", "Our DFT code, r²SCAN DFPT Γ-point phonons, permittivity and Born charges with their ground state (10 atoms, 48 k-points, 192-point k-mesh for the density and further k-points of its own for the field's response): 6.6 min on 4 vCPUs (Intel Xeon Platinum 8488C).", "pydefect, finite-size charge corrections, 14 runs: 2 to 3 s each on 4 vCPUs, summing to 34 s.", "Its runs, timed or not, include those on the perfect crystal, and the semilocal search for the defect's structures."]}}